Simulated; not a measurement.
{"material": "amorphous Hf₀.₈Zr₀.₂O₁.₄₅N₀.₃₆ on Si", "family": "amorphous insulators on silicon, germanium and other cubic channels", "design": {"channel": "Si", "host": "Hf", "guest": "Zr", "share": 0.2, "nitrogen": 0.2}, "what": "one cell of amorphous Hf₀.₈Zr₀.₂O₁.₄₅N₀.₃₆", "formula": "Hf28Zr7N12O52", "method": "Quenched from the melt with the learned potential PET-MAD, which also gave the vibrations, and relaxed with its cell in r²SCAN (our DFT code). The gap with vibrations is from one snapshot, so its difference from the gap at rest is noisy. A gap is at Γ. It passes over one filled level for every 20 anions, and up to as many empty ones that are spread over fewer than ten atoms. The optical permittivity is from r²SCAN in VASP.", "check_against_measurements": {"summary": "This method failed its check, against internal photoemission from one group on 12 channels and photoemission from seven groups on silicon. Between channels, a change in the insulator's conduction edge over the channel's valence edge was 0.68 eV off (root mean square), where 0.5 was allowed and predicting no change gives 0.70. A change of insulator was 0.69 eV off for electrons, against 0.64, and 0.87 for holes, against 0.92. Without silica, both were about twice as far off as predicting no change. Against internal photoemission, the conduction edges of insulators other than silica lay 0.5 eV too low on silicon, on average, and 0.5 eV too high on germanium. Barriers for holes were 0.7 eV too high on average, and Al₂O₃'s and HfO₂'s on silicon 0.9 to 2.3 eV too high. Nine of the alloy channels weren't compared, SiGe among them. The channel's gap, which the barrier for electrons subtracts, is unchecked, as are the density, the permittivity and the bonds.", "properties": {}}, "caveats": ["By our own rule, a cell is partly crystallised if its cations' strongest Bragg peak is over half a perfect crystal's. Glassy ones have 0.15 to 0.4 of it, and some lie between.", "The hybrid's gaps of these glasses can miss those of real films by about 2 eV either way. Silica's is 9.9 eV against a measured 8.9 (Afanas'ev and Stesmans, 2000)."], "quench_ps": 13.8, "partly_crystallised": true, "density_g_cm3": 9.004, "optical_permittivity_zz": 5.003, "gap_ev": {"r2scan": 3.612, "hse06": 4.501, "dielectric_dependent_pbe0": 4.834, "dielectric_dependent_pbe0_with_vibrations": 4.343}, "cations": {"Hf": {"anions_around": 6.536, "median_bond_angstrom": 2.148}, "Zr": {"anions_around": 6.857, "median_bond_angstrom": 2.163}}, "largest_force_left_ev_angstrom": 0.056, "structure_from_learned_potential": {"lattice_angstrom": [[10.684, 0.0, 0.0], [0.0, 10.684, 0.0], [0.0, 0.0, 10.684]], "sites_fractional": [["O", 0.5095, 0.893, 0.7864], ["Hf", 0.8998, 0.9697, 0.0369], ["Hf", 0.2412, 0.0129, 0.2213], ["Hf", 0.4565, 0.5024, 0.2348], ["O", 0.508, 0.319, 0.2291], ["O", 0.3358, 0.0844, 0.6739], ["O", 0.4837, 0.0392, 0.4551], ["Hf", 0.9219, 0.3018, 0.6111], ["Hf", 0.869, 0.6117, 0.5716], ["Zr", 0.3804, 0.5328, 0.9409], ["O", 0.8055, 0.9865, 0.8554], ["N", 0.9412, 0.3404, 0.197], ["Hf", 0.9257, 0.8646, 0.3523], ["Hf", 0.6265, 0.7551, 0.4309], ["O", 0.7941, 0.2636, 0.4715], ["O", 0.8165, 0.5019, 0.4181], ["O", 0.8695, 0.0234, 0.4435], ["O", 0.7325, 0.33, 0.9125], ["Hf", 0.9073, 0.5387, 0.261], ["N", 0.0914, 0.3895, 0.9737], ["Hf", 0.6472, 0.4666, 0.8142], ["Hf", 0.1578, 0.4305, 0.4666], ["O", 0.9236, 0.1868, 0.9478], ["O", 0.9978, 0.8591, 0.7884], ["N", 0.3016, 0.9336, 0.0353], ["O", 0.4952, 0.6122, 0.7795], ["O", 0.2951, 0.4658, 0.7638], ["Zr", 0.1248, 0.8179, 0.648], ["O", 0.787, 0.8143, 0.0111], ["Hf", 0.1553, 0.3868, 0.1739], ["N", 0.0414, 0.2575, 0.4601], ["O", 0.7067, 0.1432, 0.296], ["Hf", 0.8995, 0.1894, 0.3204], ["O", 0.5235, 0.1024, 0.9994], ["O", 0.8169, 0.16, 0.6965], ["N", 0.2025, 0.1939, 0.1299], ["O", 0.0656, 0.9993, 0.614], ["Hf", 0.6833, 0.6857, 0.1038], ["O", 0.2633, 0.8831, 0.7748], ["O", 0.065, 0.2214, 0.7302], ["N", 0.508, 0.6067, 0.068], ["O", 0.4211, 0.1044, 0.2178], ["Hf", 0.3925, 0.0182, 0.8714], ["O", 0.5664, 0.2421, 0.4945], ["O", 0.1098, 0.8697, 0.291], ["O", 0.2495, 0.1027, 0.3913], ["Hf", 0.1774, 0.1495, 0.5576], ["O", 0.82, 0.7298, 0.7102], ["O", 0.2501, 0.5955, 0.5212], ["Hf", 0.4024, 0.2734, 0.7305], ["O", 0.9439, 0.026, 0.2133], ["N", 0.0922, 0.5386, 0.3064], ["Zr", 0.6579, 0.4077, 0.5039], ["N", 0.2965, 0.3061, 0.5613], ["O", 0.739, 0.0683, 0.066], ["O", 0.07, 0.0156, 0.9364], ["O", 0.1167, 0.672, 0.7945], ["N", 0.0215, 0.4767, 0.6156], ["O", 0.0344, 0.7435, 0.4932], ["Hf", 0.428, 0.9282, 0.5924], ["N", 0.3273, 0.4274, 0.0897], ["O", 0.8616, 0.7269, 0.2351], ["O", 0.0101, 0.7934, 0.0238], ["O", 0.5657, 0.8502, 0.1145], ["O", 0.4898, 0.4813, 0.4353], ["Hf", 0.398, 0.2447, 0.0714], ["Hf", 0.3939, 0.7732, 0.122], ["Hf", 0.6005, 0.0271, 0.1842], ["Zr", 0.1016, 0.4876, 0.7922], ["N", 0.3108, 0.199, 0.8901], ["Hf", 0.1304, 0.2006, 0.9519], ["Zr", 0.6814, 0.0726, 0.4795], ["O", 0.6979, 0.6406, 0.8862], ["Hf", 0.2154, 0.7329, 0.3754], ["O", 0.2608, 0.859, 0.5184], ["Hf", 0.6204, 0.7541, 0.7221], ["O", 0.8097, 0.7586, 0.4651], ["Hf", 0.4177, 0.5597, 0.6021], ["O", 0.6406, 0.9079, 0.5854], ["O", 0.6115, 0.6376, 0.2833], ["Hf", 0.8917, 0.712, 0.8851], ["N", 0.4756, 0.7396, 0.5621], ["O", 0.6627, 0.9148, 0.3327], ["O", 0.5362, 0.4076, 0.6642], ["O", 0.8051, 0.5317, 0.0949], ["O", 0.2736, 0.6856, 0.994], ["O", 0.4958, 0.3756, 0.8986], ["Zr", 0.6951, 0.1402, 0.8828], ["O", 0.2798, 0.368, 0.3242], ["O", 0.3467, 0.8646, 0.2826], ["O", 0.331, 0.6404, 0.2584], ["Hf", 0.1669, 0.8307, 0.9316], ["Hf", 0.8976, 0.3752, 0.0077], ["Hf", 0.9587, 0.0511, 0.7661], ["O", 0.5478, 0.1501, 0.7647], ["O", 0.6658, 0.6086, 0.5771], ["O", 0.9201, 0.5248, 0.871], ["O", 0.7779, 0.4292, 0.6649], ["Zr", 0.4102, 0.2281, 0.3873]]}, "structure_after_r2scan": {"lattice_angstrom": [[10.885, -0.136, 0.005], [-0.136, 10.478, 0.061], [0.005, 0.061, 10.733]], "sites_fractional": [["O", 0.5065, 0.892, 0.7833], ["Hf", 0.9007, 0.9742, 0.0414], ["Hf", 0.2408, 0.0159, 0.2228], ["Hf", 0.4524, 0.5028, 0.2347], ["O", 0.5064, 0.3206, 0.2278], ["O", 0.339, 0.0873, 0.6692], ["O", 0.4798, 0.0417, 0.4507], ["Hf", 0.9204, 0.2999, 0.6126], ["Hf", 0.8671, 0.6191, 0.5751], ["Zr", 0.3778, 0.5354, 0.9377], ["O", 0.8139, 0.9718, 0.856], ["N", 0.9462, 0.3477, 0.1973], ["Hf", 0.9326, 0.8698, 0.363], ["Hf", 0.6264, 0.7557, 0.43], ["O", 0.7935, 0.265, 0.4741], ["O", 0.821, 0.5088, 0.4192], ["O", 0.8633, 0.0291, 0.445], ["O", 0.7364, 0.3261, 0.9119], ["Hf", 0.9123, 0.5467, 0.2621], ["N", 0.0913, 0.3886, 0.9725], ["Hf", 0.6429, 0.4596, 0.8157], ["Hf", 0.1549, 0.4328, 0.4653], ["O", 0.9262, 0.1833, 0.9646], ["O", 0.0039, 0.8357, 0.7821], ["N", 0.2973, 0.9333, 0.0342], ["O", 0.4945, 0.6085, 0.7754], ["O", 0.2975, 0.4552, 0.7648], ["Zr", 0.1373, 0.8049, 0.6466], ["O", 0.7839, 0.8146, 0.0255], ["Hf", 0.1584, 0.3887, 0.1716], ["N", 0.0411, 0.2577, 0.4628], ["O", 0.7093, 0.1509, 0.2877], ["Hf", 0.8979, 0.1939, 0.321], ["O", 0.5237, 0.1026, 0.9997], ["O", 0.8218, 0.156, 0.7065], ["N", 0.2008, 0.1944, 0.1273], ["O", 0.0683, 0.9893, 0.6087], ["Hf", 0.6748, 0.6815, 0.103], ["O", 0.2603, 0.8909, 0.7784], ["O", 0.0636, 0.2136, 0.7293], ["N", 0.5013, 0.6098, 0.0675], ["O", 0.4183, 0.1056, 0.2157], ["Hf", 0.3912, 0.0145, 0.8724], ["O", 0.5675, 0.2437, 0.4909], ["O", 0.1126, 0.8749, 0.2965], ["O", 0.2488, 0.1059, 0.3916], ["Hf", 0.1773, 0.1481, 0.5567], ["O", 0.8082, 0.7314, 0.7143], ["O", 0.2474, 0.6004, 0.5249], ["Hf", 0.4003, 0.2715, 0.7291], ["O", 0.9431, 0.0295, 0.2181], ["N", 0.0962, 0.5456, 0.3088], ["Zr", 0.6599, 0.4118, 0.5049], ["N", 0.2962, 0.3111, 0.5589], ["O", 0.7374, 0.064, 0.0599], ["O", 0.0652, 0.0109, 0.9253], ["O", 0.1553, 0.6663, 0.7892], ["N", 0.0202, 0.4779, 0.6176], ["O", 0.0291, 0.7418, 0.4982], ["Hf", 0.4286, 0.9297, 0.5894], ["N", 0.3276, 0.4265, 0.0873], ["O", 0.8762, 0.7352, 0.2457], ["O", 0.0055, 0.7937, 0.0195], ["O", 0.5618, 0.8525, 0.1151], ["O", 0.488, 0.4779, 0.4358], ["Hf", 0.398, 0.2451, 0.0662], ["Hf", 0.3909, 0.7763, 0.1223], ["Hf", 0.5984, 0.0332, 0.1787], ["Zr", 0.1042, 0.4865, 0.7907], ["N", 0.3103, 0.1942, 0.8898], ["Hf", 0.1302, 0.1971, 0.9494], ["Zr", 0.6771, 0.0752, 0.4705], ["O", 0.6923, 0.6334, 0.8921], ["Hf", 0.2151, 0.7316, 0.3716], ["O", 0.2649, 0.8589, 0.5178], ["Hf", 0.6153, 0.754, 0.7179], ["O", 0.8059, 0.768, 0.4691], ["Hf", 0.4134, 0.553, 0.5999], ["O", 0.6365, 0.9116, 0.5829], ["O", 0.6135, 0.6351, 0.2825], ["Hf", 0.8772, 0.7161, 0.891], ["N", 0.4756, 0.7369, 0.5594], ["O", 0.6525, 0.9204, 0.3315], ["O", 0.5364, 0.4056, 0.6638], ["O", 0.8102, 0.5386, 0.0962], ["O", 0.2704, 0.6814, 0.0012], ["O", 0.4956, 0.3752, 0.9058], ["Zr", 0.7, 0.1329, 0.8771], ["O", 0.2792, 0.372, 0.322], ["O", 0.3429, 0.8649, 0.2808], ["O", 0.3313, 0.6389, 0.261], ["Hf", 0.1648, 0.8226, 0.9305], ["Hf", 0.9007, 0.3759, 0.0098], ["Hf", 0.9624, 0.0346, 0.7589], ["O", 0.5506, 0.1543, 0.7673], ["O", 0.6664, 0.6104, 0.5735], ["O", 0.9306, 0.5355, 0.8713], ["O", 0.7773, 0.4293, 0.6657], ["Zr", 0.4102, 0.2327, 0.3869]]}, "run_times": ["r²SCAN and HSE06 on the channel's crystal in our DFT code (8 atoms): 26 s on 16 vCPUs (Intel Xeon).", "melt, quench and vibrations of the glass with PET-MAD, 6 runs (99 atoms): 2,174 to 2,354 s each on 4 vCPUs (AMD EPYC).", "r²SCAN relaxation of the glass in our DFT code, 6 runs (99 atoms): 204 to 895 s each on 16 vCPUs (AMD EPYC, Intel Xeon).", "levels of the glass in our DFT code, once with HSE06 and twice with dielectric-dependent PBE0, 6 runs (99 atoms): 381 to 1,133 s each on 16 vCPUs (AMD EPYC, Intel Xeon).", "melt and quench of the insulator on the channel with PET-MAD, 10 runs (215 atoms): 589 to 1,355 s each on 16 vCPUs (AMD EPYC, Intel Xeon).", "r²SCAN relaxation of the stack in our DFT code, 10 runs (215 atoms): 275 to 471 s each on 16 vCPUs (Intel Xeon)."]}